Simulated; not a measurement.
{"material": "amorphous La₀.₇B₀.₃O₁.₅ on GaAs", "family": "amorphous insulators on silicon, germanium and other cubic channels", "design": {"channel": "GaAs", "host": "La", "guest": "B", "share": 0.3, "nitrogen": 0}, "what": "one cell of amorphous La₀.₇B₀.₃O₁.₅", "formula": "La28B12O60", "method": "Quenched from the melt with the learned potential PET-MAD, which also gave the vibrations, and relaxed with its cell in r²SCAN (our DFT code). The gap with vibrations is from one snapshot, so its difference from the gap at rest is noisy. A gap is at Γ. It passes over one filled level for every 20 anions, and up to as many empty ones that are spread over fewer than ten atoms. The optical permittivity is from r²SCAN in VASP.", "check_against_measurements": {"summary": "This method failed its check, against internal photoemission from one group on 12 channels and photoemission from seven groups on silicon. Between channels, a change in the insulator's conduction edge over the channel's valence edge was 0.68 eV off (root mean square), where 0.5 was allowed and predicting no change gives 0.70. A change of insulator was 0.69 eV off for electrons, against 0.64, and 0.87 for holes, against 0.92. Without silica, both were about twice as far off as predicting no change. Against internal photoemission, the conduction edges of insulators other than silica lay 0.5 eV too low on silicon, on average, and 0.5 eV too high on germanium. Barriers for holes were 0.7 eV too high on average, and Al₂O₃'s and HfO₂'s on silicon 0.9 to 2.3 eV too high. Nine of the alloy channels weren't compared, SiGe among them. The channel's gap, which the barrier for electrons subtracts, is unchecked, as are the density, the permittivity and the bonds.", "properties": {}}, "caveats": ["By our own rule, a cell is partly crystallised if its cations' strongest Bragg peak is over half a perfect crystal's. Glassy ones have 0.15 to 0.4 of it, and some lie between.", "The hybrid's gaps of these glasses can miss those of real films by about 2 eV either way. Silica's is 9.9 eV against a measured 8.9 (Afanas'ev and Stesmans, 2000)."], "quench_ps": 14.7, "partly_crystallised": false, "density_g_cm3": 5.512, "optical_permittivity_zz": 3.719, "gap_ev": {"r2scan": 4.409, "hse06": 5.338, "dielectric_dependent_pbe0": 6.263, "dielectric_dependent_pbe0_with_vibrations": 6.104}, "cations": {"B": {"anions_around": 3.083, "median_bond_angstrom": 1.386}, "La": {"anions_around": 7.179, "median_bond_angstrom": 2.5}}, "largest_force_left_ev_angstrom": 0.058, "structure_from_learned_potential": {"lattice_angstrom": [[11.449, 0.0, 0.0], [0.0, 11.449, 0.0], [0.0, 0.0, 11.449]], "sites_fractional": [["O", 0.1203, 0.5667, 0.2911], ["B", 0.8083, 0.1901, 0.3097], ["La", 0.1819, 0.8933, 0.8021], ["O", 0.8735, 0.2717, 0.8658], ["B", 0.3054, 0.6925, 0.5921], ["O", 0.5305, 0.9991, 0.6479], ["La", 0.382, 0.5106, 0.1291], ["B", 0.7213, 0.8171, 0.3677], ["O", 0.7672, 0.2534, 0.4018], ["La", 0.6077, 0.4052, 0.3844], ["La", 0.7685, 0.315, 0.6685], ["O", 0.078, 0.0083, 0.4985], ["O", 0.8236, 0.9928, 0.4679], ["O", 0.0975, 0.7747, 0.3112], ["O", 0.316, 0.6931, 0.4636], ["La", 0.4852, 0.752, 0.993], ["O", 0.1131, 0.4538, 0.8247], ["O", 0.3821, 0.3448, 0.5785], ["La", 0.1524, 0.2094, 0.1891], ["O", 0.422, 0.721, 0.643], ["O", 0.8312, 0.7799, 0.3337], ["La", 0.7622, 0.7313, 0.1178], ["O", 0.5612, 0.6574, 0.1586], ["O", 0.109, 0.8845, 0.0022], ["O", 0.3547, 0.0368, 0.5425], ["O", 0.94, 0.4451, 0.5926], ["O", 0.21, 0.526, 0.9976], ["O", 0.0389, 0.6458, 0.466], ["O", 0.1003, 0.068, 0.7474], ["La", 0.2058, 0.1763, 0.6043], ["La", 0.954, 0.9593, 0.32], ["La", 0.5998, 0.3721, 0.9683], ["O", 0.538, 0.7999, 0.7936], ["O", 0.965, 0.0381, 0.9884], ["O", 0.7935, 0.8635, 0.7476], ["O", 0.9839, 0.2444, 0.6251], ["La", 0.2756, 0.9375, 0.135], ["O", 0.2687, 0.5725, 0.6309], ["La", 0.8216, 0.6186, 0.4863], ["La", 0.9273, 0.0232, 0.6404], ["O", 0.0651, 0.638, 0.8967], ["O", 0.6216, 0.1534, 0.9762], ["O", 0.741, 0.1087, 0.6732], ["La", 0.2746, 0.4823, 0.44], ["B", 0.413, 0.0158, 0.6468], ["O", 0.3978, 0.3509, 0.98], ["La", 0.6463, 0.9825, 0.8234], ["La", 0.1028, 0.6922, 0.1047], ["B", 0.0859, 0.6635, 0.3578], ["O", 0.7175, 0.4415, 0.8155], ["La", 0.8801, 0.4929, 0.9297], ["La", 0.5724, 0.0236, 0.1513], ["O", 0.2152, 0.7773, 0.6262], ["La", 0.0697, 0.6191, 0.6722], ["O", 0.2084, 0.1298, 0.0157], ["O", 0.4264, 0.9652, 0.0079], ["La", 0.8299, 0.185, 0.0458], ["La", 0.383, 0.1551, 0.9198], ["O", 0.2557, 0.257, 0.7832], ["O", 0.3139, 0.7203, 0.1214], ["O", 0.9272, 0.5875, 0.112], ["O", 0.678, 0.499, 0.5672], ["La", 0.9199, 0.4281, 0.2319], ["B", 0.4282, 0.7652, 0.7542], ["O", 0.7788, 0.3813, 0.0836], ["O", 0.9378, 0.8694, 0.1138], ["B", 0.012, 0.35, 0.5737], ["O", 0.0196, 0.311, 0.0742], ["La", 0.2343, 0.8955, 0.4409], ["B", 0.0002, 0.9338, 0.0327], ["La", 0.0739, 0.2288, 0.8788], ["B", 0.4875, 0.3029, 0.6236], ["B", 0.8786, 0.7834, 0.7302], ["La", 0.6462, 0.6183, 0.753], ["O", 0.1449, 0.0233, 0.2629], ["O", 0.3391, 0.76, 0.8328], ["O", 0.3956, 0.1558, 0.1801], ["O", 0.9934, 0.8199, 0.7216], ["B", 0.1321, 0.5377, 0.9094], ["O", 0.7425, 0.6427, 0.9394], ["O", 0.3504, 0.0198, 0.7493], ["La", 0.3427, 0.4424, 0.7924], ["O", 0.4419, 0.5259, 0.3372], ["O", 0.4962, 0.5533, 0.8966], ["O", 0.6542, 0.8832, 0.293], ["O", 0.667, 0.7644, 0.4618], ["B", 0.4109, 0.2714, 0.206], ["O", 0.3942, 0.9048, 0.295], ["O", 0.5724, 0.2627, 0.547], ["O", 0.7675, 0.5137, 0.3257], ["O", 0.509, 0.3089, 0.7424], ["La", 0.6448, 0.0675, 0.4907], ["O", 0.5155, 0.3306, 0.195], ["O", 0.733, 0.1196, 0.246], ["La", 0.4881, 0.7315, 0.3397], ["O", 0.6555, 0.8876, 0.0229], ["O", 0.8559, 0.6668, 0.7033], ["O", 0.9225, 0.1958, 0.2673], ["O", 0.312, 0.3381, 0.243], ["O", 0.1161, 0.3573, 0.5123]]}, "structure_after_r2scan": {"lattice_angstrom": [[11.766, -0.049, -0.131], [-0.049, 11.327, 0.169], [-0.131, 0.169, 11.259]], "sites_fractional": [["O", 0.1208, 0.5653, 0.2954], ["B", 0.8051, 0.1898, 0.3124], ["La", 0.1815, 0.8835, 0.8001], ["O", 0.8788, 0.2791, 0.862], ["B", 0.3007, 0.6905, 0.588], ["O", 0.5238, 0.0148, 0.6555], ["La", 0.3834, 0.5117, 0.128], ["B", 0.7125, 0.8288, 0.3797], ["O", 0.7638, 0.254, 0.4032], ["La", 0.6094, 0.4102, 0.3839], ["La", 0.7734, 0.3155, 0.6705], ["O", 0.0778, 0.0046, 0.4989], ["O", 0.8255, 0.9964, 0.4677], ["O", 0.0973, 0.7758, 0.3086], ["O", 0.3088, 0.6916, 0.4578], ["La", 0.4852, 0.7569, 0.9937], ["O", 0.1156, 0.4517, 0.8238], ["O", 0.3887, 0.348, 0.5756], ["La", 0.1579, 0.2151, 0.1827], ["O", 0.4173, 0.7217, 0.6355], ["O", 0.8143, 0.7936, 0.3328], ["La", 0.7635, 0.7223, 0.1221], ["O", 0.56, 0.6614, 0.1653], ["O", 0.1052, 0.8855, 0.0013], ["O", 0.3576, 0.0434, 0.5296], ["O", 0.9413, 0.4411, 0.5892], ["O", 0.2079, 0.5155, 0.0048], ["O", 0.0287, 0.6459, 0.4618], ["O", 0.1005, 0.0619, 0.7514], ["La", 0.2029, 0.1686, 0.6033], ["La", 0.9559, 0.9621, 0.3207], ["La", 0.6008, 0.376, 0.9709], ["O", 0.5372, 0.8007, 0.7861], ["O", 0.9672, 0.0425, 0.9903], ["O", 0.7965, 0.8516, 0.7546], ["O", 0.9877, 0.2393, 0.6265], ["La", 0.2759, 0.9419, 0.1296], ["O", 0.2654, 0.5702, 0.6298], ["La", 0.8207, 0.622, 0.4839], ["La", 0.929, 0.0192, 0.642], ["O", 0.0758, 0.6378, 0.8936], ["O", 0.6285, 0.1519, 0.9742], ["O", 0.7462, 0.1041, 0.678], ["La", 0.2775, 0.4775, 0.4385], ["B", 0.409, 0.0239, 0.6403], ["O", 0.402, 0.3499, 0.9809], ["La", 0.652, 0.9808, 0.8255], ["La", 0.1049, 0.6888, 0.1041], ["B", 0.0841, 0.663, 0.3575], ["O", 0.7144, 0.4392, 0.8146], ["La", 0.8817, 0.4933, 0.9268], ["La", 0.5728, 0.0289, 0.1502], ["O", 0.2135, 0.7745, 0.6218], ["La", 0.07, 0.6126, 0.6674], ["O", 0.213, 0.1335, 0.0121], ["O", 0.4266, 0.9665, 0.0034], ["La", 0.834, 0.1856, 0.0467], ["La", 0.3844, 0.1568, 0.9091], ["O", 0.2523, 0.2591, 0.7784], ["O", 0.3119, 0.7195, 0.1107], ["O", 0.9298, 0.5863, 0.1103], ["O", 0.6806, 0.5029, 0.564], ["La", 0.9193, 0.4255, 0.2381], ["B", 0.4292, 0.7653, 0.7478], ["O", 0.7816, 0.3798, 0.084], ["O", 0.9374, 0.8668, 0.1126], ["B", 0.0134, 0.347, 0.5725], ["O", 0.0167, 0.3122, 0.076], ["La", 0.2343, 0.8973, 0.4353], ["B", 0.0002, 0.9338, 0.0329], ["La", 0.0742, 0.2273, 0.8744], ["B", 0.4891, 0.3025, 0.6263], ["B", 0.8816, 0.7748, 0.7345], ["La", 0.6502, 0.6235, 0.7511], ["O", 0.1459, 0.0259, 0.259], ["O", 0.3438, 0.7621, 0.8272], ["O", 0.3973, 0.1524, 0.1821], ["O", 0.9922, 0.8145, 0.7192], ["B", 0.1358, 0.5331, 0.9105], ["O", 0.7403, 0.6368, 0.9431], ["O", 0.337, 0.0233, 0.736], ["La", 0.3451, 0.4438, 0.7904], ["O", 0.4423, 0.5265, 0.3407], ["O", 0.4979, 0.5553, 0.8928], ["O", 0.6378, 0.9032, 0.3192], ["O", 0.669, 0.7663, 0.4765], ["B", 0.4128, 0.2677, 0.2101], ["O", 0.3879, 0.8969, 0.2939], ["O", 0.5746, 0.2659, 0.5527], ["O", 0.77, 0.5208, 0.3194], ["O", 0.5022, 0.3007, 0.7488], ["La", 0.6485, 0.0697, 0.4934], ["O", 0.5157, 0.3271, 0.2022], ["O", 0.7315, 0.1226, 0.2446], ["La", 0.4871, 0.7328, 0.3518], ["O", 0.6543, 0.8859, 0.0275], ["O", 0.8611, 0.6556, 0.7117], ["O", 0.9173, 0.1947, 0.2744], ["O", 0.3177, 0.3343, 0.2473], ["O", 0.114, 0.3577, 0.5109]]}, "run_times": ["r²SCAN and HSE06 on the channel's crystal in our DFT code (8 atoms): 46 s on 16 vCPUs (Intel Xeon).", "melt, quench and vibrations of the glass with PET-MAD, 6 runs (100 atoms): 1,218 to 2,133 s each on 4 vCPUs (AMD EPYC, Intel Xeon).", "r²SCAN relaxation of the glass in our DFT code, 6 runs (100 atoms): 133 to 934 s each on 16 vCPUs (AMD EPYC, Intel Xeon).", "levels of the glass in our DFT code, once with HSE06 and twice with dielectric-dependent PBE0, 6 runs (100 atoms): 219 to 405 s each on 16 vCPUs (AMD EPYC, Intel Xeon).", "melt and quench of the insulator on the channel with PET-MAD, 10 runs (225 atoms): 486 to 1,730 s each on 16 vCPUs (AMD EPYC, Intel Xeon).", "r²SCAN relaxation of the stack in our DFT code, 10 runs (225 atoms): 354 to 551 s each on 16 vCPUs (AMD EPYC)."]}